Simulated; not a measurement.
{"formula": "Mg2Ag7Sn2Sb", "space_group": "Cmmm", "property": "Mössbauer parameters", "of": {"nucleus": "121Sb"}, "method": {"name": "r²SCAN", "program": "dft", "known_error": "In our tests its isomer shifts missed 16 measured ones by 0.5 mm/s on average, and its quadrupole couplings missed 83 measured ones of various elements, three of them Sb's, by 10% in the median."}, "notes": ["The parameters are for atoms at rest. Velocities are for the γ ray of 37.13 keV. The coupling is eQVzz, for the ground level's tabulated quadrupole moment Q of −543 mb (Stone, IAEA, INDC(NDS)-0833, 2021).", "The isomer shift is against InSb, from the density at the nucleus by a straight line that is fitted to the measured shifts of 16 sites. In our tests that line put InSb itself at +0.47 mm/s, and not at zero. How well it ranks similar crystals hasn't been tested.", "Spin–orbit coupling is left out, which can move the gradients at and beside Sn and Sb. In our tests it moved some heavy elements' by next to nothing, and Bi's in Bi₂Se₃ by over half.", "The remaining notes are on the crystal's structure and ground state.", "r²SCAN puts grey tin, the reference for Sn, about 0.1 eV per atom too far below white tin, the metal (against the real difference in Mehl et al., arXiv:2010.07168). So a metal's formation energy can be about 0.1 eV too high for each Sn atom, as our fit to measured intermetallics also finds, with a wide scatter. That changes its energy above the hull only where elemental Sn is a competing phase."], "caution": "Some of these results are doubtful; see the notes after them.", "structure": {"cell": {"a": 5.919, "b": 6.248, "c": 13.116}, "sites": [["Mg", "4k", 0, 0, 0.3145], ["Ag", "2a", 0, 0, 0], ["Ag", "4h", 0.2442, 0, 0.5], ["Ag", "8m", 0.25, 0.25, 0.1624], ["Sn", "4l", 0, 0.5, 0.3148], ["Sb", "2b", 0.5, 0, 0]], "relaxed_in": "r²SCAN", "starting_structure": "a calculated one from the Alexandria database"}, "values": {"sites": {"Sb": {"isomer_shift_mm_per_s": -1.52, "quadrupole_coupling_mm_per_s": 2.18, "Vzz_1e21_V_per_m2": -4.97, "asymmetry": 0.34, "Vzz_axis": "along a (towards a neighbouring Ag)"}}}, "ground_state": {"method": "r²SCAN", "program": "dft", "energy_above_hull_meV_per_atom": 137, "magnetic_order": "none"}, "notes_on_the_results": {"notes": ["At Sb, a coarser mesh of k-points changes the quadrupole coupling by 0.20 mm/s.", "By Löwdin's projections, Sb's valence shell holds 1.83 s and 3.89 p electrons, of which the p orbital along the axis of Vzz holds 1.33 electrons, and the two across it 1.28 each on average. These counts move charge from anions to cations, so they compare only between sites with like neighbours, and to about 0.03 electron. In our tests an imbalance of under 0.2 electron followed the gradient poorly. In a few test crystals an s electron was worth about −19 mm/s of shift, and a p electron +1."]}, "run_times": {"this_property": ["r²SCAN single point with electric field gradients, 2 runs (12 atoms): 6 s (432 k-points) and 25 s (864 k-points) on 16 vCPUs.", "r²SCAN single point (12 atoms, 432 k-points): 32 s on 16 vCPUs (Intel Xeon).", "Together these used 17 vCPU-minutes."]}}